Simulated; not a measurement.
{"formula": "MgIn2SnAs4", "space_group": "I-42m", "property": "surface energy and band edges", "of": {"face": "(1 0 1)", "terminations": ["Mg, with As at 0.69 Å beneath it as cut", "As, with In at 0.67 Å, As at 1.33 Å and Sn at 2.02 Å beneath it as cut"]}, "method": {"name": "r²SCAN+rVV10 on a slab", "program": "dft"}, "notes": ["The cut breaks 4.9 In–As (2.64 Å) and 4.9 Mg–As (2.60 Å) bonds per nm², for the two new faces together.", "The slab's two sides differ, so its energy and stress are their means, and any pair of numbers is in the order of the terminations.", "The slab is bare and stoichiometric. A learned potential (PET-OMat) chose its cut.", "The values leave out spin–orbit coupling."], "caution": "Some of these results are doubtful; see the notes after them.", "values": {"mean_surface_energy_J_per_m2": null, "ionisation_energy_eV": null, "electron_affinity_eV": null}, "structure": {"cell": {"a": 6.075, "c": 12.02}, "sites": [["Mg", "2a", 0, 0, 0], ["In", "4d", 0, 0.5, 0.25], ["Sn", "2b", 0, 0, 0.5], ["As", "8i", 0.2493, 0.2493, 0.1229]], "relaxed_in": "r²SCAN+rVV10", "starting_structure": "a calculated one, made by putting other elements into a structure from the Materials Project or the Crystallography Open Database and relaxing it with the learned potential PET-OMat", "slab": {"atoms": 64, "thickness_A": 21.7, "surface_cell": {"a": 7.39, "b": 11.33, "gamma": 102.2}}}, "ground_state": {"method": "r²SCAN+rVV10", "program": "dft", "energy_above_hull_meV_per_atom": 0, "magnetic_order": "none"}, "notes_on_the_results": {"notes": ["As cut, the slab has an electric field inside, from a polar cut or from charge that passes between its sides, and it wasn't relaxed. Another termination of this face needn't have one. Such a field tilts a slab's levels, and makes its energy depend on its thickness. So its figures are unreliable, and none is given as a value.", "The remaining notes are on the crystal's structure and ground state.", "At its size, the gap in r²SCAN+rVV10 is typically 20 to 40% too narrow, by our tests, and can be under half the real one."], "on_the_method": {"known_error": "None applies, since it gives no value."}}, "run_times": {"this_property": ["The learned potential PET-OMat, first guess at the structure, which DFT may not use (8 atoms): 8 s on 4 vCPUs (AMD EPYC).", "The learned potential PET-OMat, screening and relaxations of candidate slabs, 3 runs (at most 128 atoms): from 72 s (1 face) to 5.3 min (13 faces) on 16 vCPUs, summing to 7.8 min.", "r²SCAN+rVV10 single point, 28 runs: from 14 s (16 atoms, 96 k-points) to 4.5 min (64 atoms, 45 k-points, cell with vacuum) on 16 vCPUs (AMD EPYC), summing to 42 min.", "r²SCAN+rVV10 single point, 6 runs: from 17 s (8 atoms, 128 k-points) to 97 s (24 atoms, 16 k-points, cell with vacuum) on 4 vCPUs, summing to 4.0 min.", "r²SCAN+rVV10 relaxation in a fixed cell (24 atoms, 9 k-points, cell with vacuum, 5 steps): 55 s on 4 vCPUs (AMD EPYC).", "r²SCAN+rVV10 relaxation in a fixed cell, 10 runs (cell with vacuum): from 28 s (32 atoms, 16 k-points, 2 steps) to 4.3 min (64 atoms, 18 k-points, 6 steps) on 16 vCPUs (AMD EPYC), summing to 17 min.", "r²SCAN+rVV10 single point with band energies, 4 runs (cell with vacuum): from 41 s (32 atoms, 25 k-points, bands at 16 k-points) to 2.2 min (64 atoms, 15 k-points, bands at 14 k-points) on 16 vCPUs (AMD EPYC), summing to 5.9 min.", "r²SCAN+rVV10 single point with band energies (8 atoms, 75 k-points, bands at 1 k-point): 9 s on 4 vCPUs (AMD EPYC).", "HSE06 single point (8 atoms, 75 k-points): 28 s on 16 vCPUs (AMD EPYC).", "HSE06 single point, 2 runs (24 atoms, 9 k-points, cell with vacuum): 7.1 to 10 min each on 16 vCPUs (AMD EPYC).", "HSE06 single point, 3 runs (48 atoms, cell with vacuum): from 30 min (6 k-points) to 63 min (8 k-points) on 32 vCPUs (AMD EPYC), summing to 2.3 h.", "Together these used 96 vCPU-hours.", "These runs were for 7 cuts of its faces together."]}}